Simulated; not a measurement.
{"formula": "Y4Ir2In5", "space_group": "P2/m", "property": "optical response and colour of a metal", "method": {"name": "r²SCAN", "program": "dft", "known_error": "In our tests on 21 metals, its reflectance near 633 nm missed the measured one by 4 percentage points in the median, but by 19 to 28 in copper, TiN and AuAl₂, and in an earlier test by 38 in VN."}, "notes": ["The spectrum is that of independent particles, without local fields or spin–orbit coupling. The free electrons' damping isn't calculated, but taken as 0.1 eV. The transitions between bands are smeared by 0.1 eV, and their lifetimes, which would smooth peaks and dips, are left out.", "A reflectance is a flat surface's at normal incidence, and the colour is that of its mirror reflection in daylight. They and ε are means over polarisations. The film is free-standing and has that mean ε, and the sunlight is AM1.5G. The sphere is far smaller than the wavelength, and a value for a range is a mean over photon energy. The dip is the lowest clear local minimum from 390 to 750 nm, and its place is only rough.", "The lowest plasmon is taken as the first energy at which ε₁ rises through zero with an ε₂ under 2, or under 5 if that zero is sharp. The strongest peak of energy loss can lie far higher. Over 8 eV ε₁ often grazes zero, so the plasmon can be many eV wide, and another zero could have counted. Its energy hasn't been tested against measurement."], "values": {"unscreened_plasma_energy_of_free_electrons_eV": 3.96, "least_unscreened_plasma_energy_over_polarisations_eV": 3.12, "polarisation_of_plasmon_and_onset": "in the direction in which the crystal conducts best", "lowest_plasmon_eV": 12.93, "interband_onset_eV": null, "reflectance_percent": {"450 nm": 46, "550 nm": 57, "633 nm": 63, "650 nm": 63}, "permittivity_at_633_nm": {"ε1": -7.3, "ε2": 15}, "dip_in_reflectance": {"wavelength_nm": 430, "reflectance_percent": 45}, "interband_ε2": {"0.5 eV": 94, "0.75 eV": 57, "1 eV": 40, "1.25 eV": 29, "1.5 eV": 22, "2 eV": 15, "3 eV": 11, "5 eV": 7.4}, "plasmonic_quality_−ε1/ε2_at_633_nm": 0.48, "colour_CIELAB": {"L*": 80, "a*": 2, "b*": 10, "C*": 10}, "sunlight_absorbed_by_an_opaque_piece_percent": 36, "daylight_through_a_10_nm_film_percent": 32, "width_of_hyperbolic_range_eV": 0.0, "absorption_of_a_small_sphere_in_water_um2_per_um3": {"400 to 700 nm": 21, "700 to 1350 nm": 4.5}, "mean_interband_ε2_from_800_to_2500_nm": 44}, "structure": {"cell": {"a": 7.671, "b": 3.627, "c": 9.631, "beta": 94.22}, "sites": [["Y", "2m", 0.282, 0, 0.5552], ["Y", "2m", 0.3277, 0, 0.1472], ["Ir", "2n", 0.4248, 0.5, 0.3581], ["In", "1b", 0, 0.5, 0], ["In", "2n", 0.0494, 0.5, 0.3222], ["In", "2n", 0.3219, 0.5, 0.846]], "relaxed_in": "r²SCAN", "starting_structure": "a calculated one from the Alexandria database"}, "ground_state": {"method": "r²SCAN", "program": "dft", "energy_above_hull_meV_per_atom": 60, "magnetic_order": "none"}, "notes_on_the_results": {"notes": ["The free electrons' plasma energy is 3.96 eV (4.9 along b, 3.6 at 31° from a and 3.1 at 27° from c). The plasmon is given for light polarised in the direction in which the crystal conducts best. With the transitions between bands, the lowest plasmon lies at 12.93 eV, where that polarisation's ε₁ rises through zero and ε₂, with the free electrons' part, is 0.62.", "For light polarised in the direction in which the crystal conducts best, the ε₂ of the transitions between bands is already over 1 at 0.3 eV, the lowest energy that is looked at, so no onset is given. A clear window, in which it stays under 1 just above the plasmon, is looked for only where the plasmon lies under 5 eV.", "At 633 nm, by axis, ε is −11 + 9.6i along b, −5.4 + 19i at 42° from a and −5.2 + 18i at 46° from c. Depending on the polarisation, the reflectance runs from 58 to 71%, a contrast of 14 points by the unrounded values.", "The absorption of a small sphere of it in water has no strong, clear peak between 0.5 and 5 eV, but rises to 70 μm² per μm³ by 5 eV. The sphere's plasmon needs ε₁ near −3.5 and a small ε₂.", "From 2.69 eV to 3.54 eV, ε₁ is negative for one polarisation and positive for another. But to count as hyperbolic it has to be larger in size than ε₂ in both, and no such range is 0.05 eV wide. Within that stretch it comes nearest at 3.20 eV, where ε is −1.2 + 8.4i along b and 1.5 + 12i perpendicular to the bc plane."]}, "run_times": {"this_property": ["r²SCAN single point with independent-particle optics (11 atoms, 240 k-points, 120-point k-mesh for the optics, 180 bands, k·p interpolation between the k-points): 68 s on 16 vCPUs (AMD EPYC)."]}}